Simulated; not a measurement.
{"formula": "MoCrMn4", "space_group": "F-43m", "property": "Bader charges", "method": {"name": "r²SCAN, with Bader's analysis of the density", "program": "our DFT code", "known_error": "In our tests on over 100 crystals, our DFT code's and VASP's mean charges of an element differed by 0.01 e in the median, and by about 0.3 e at most, in perchlorates, where our DFT code's match a calculation with all the electrons."}, "notes": ["A Bader charge is not an oxidation state: in a salt it's usually smaller, and in an alloy it also counts how the atoms share the space.", "Our own script averages the atoms' charges, and gives any maximum of the density on a bond between two like atoms of a non-metal or metalloid to those atoms.", "Electrons between the atoms, as in an electride, count as an atom's unless the density has a maximum there.", "The remaining notes are on the crystal's structure and ground state.", "r²SCAN puts the magnetic metals Cr, Fe and Co too low in energy beside many of their compounds, so one that has been made can seem unstable, most of all where that element is among its competing phases.", "r²SCAN can give a metal moments that are too large, or that the real one lacks, and can choose the wrong order."], "caution": "The crystal's structure or ground state is in some doubt; see the notes after the results.", "values": {"mean_charges_e": {"Mo": -0.03, "Cr": 0.54, "Mn": -0.13}, "mean_basin_volumes_Å3": {"Mo": 18.1, "Cr": 12.8, "Mn": 12.9}}, "structure": {"cell": {"a": 6.916}, "sites": [["Mo", "4a", 0, 0, 0], ["Cr", "4c", 0.25, 0.25, 0.25], ["Mn", "16e", 0.6246, 0.6246, 0.6246]], "relaxed_in": "r²SCAN", "starting_structure": "a calculated one from the Alexandria database"}, "ground_state": {"method": "r²SCAN", "program": "our DFT code", "energy_above_hull_meV_per_atom": 227, "magnetic_order": "antiferromagnetic"}, "notes_on_the_results": {"notes": ["The remaining notes are on the crystal's structure and ground state.", "In its magnetic order, a distortion strains the crystal by up to 1.4% and shifts atoms by up to 0.09 Å, which is averaged out in the structure that is given."]}, "run_times": {"this_property": ["Our DFT code, r²SCAN single point with Bader charges (12 atoms, 500 k-points, spin-polarised): 48 s on 16 vCPUs (AMD EPYC)."]}}